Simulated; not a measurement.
{"formula": "NaIrAsO6", "space_group": "P-31c", "property": "magnetic ground state among collinear orders", "method": {"name": "r²SCAN", "program": "dft", "known_error": "On insulators without a U in our tests, it told rightly whether a magnet has a net moment or is an antiferromagnet in 124 of 135, missed measured ordered moments by 0.4 μB on average, and gave an order to 9 of 22 that really have none. Its competing phases and elements may have used any of our builds. Put on one zero, their energies agreed within 0.13 meV per atom in nine of ten, but about one magnetic run in fifty ended in another state."}, "notes": ["The moments are spins alone, and a site's is that within a sphere whose radius is about 0.4 of its atom's shortest bond. That holds only a third to three quarters of a 4d or 5d ion's spin.", "The values with spin–orbit coupling rest on a further run, with no atom moved and the spins started along c. All the others leave it out.", "The magnetic orders were compared without spin–orbit coupling, which is strong on Ir, and can change which is lowest."], "caution": "Some of these results are doubtful; see the notes after them.", "values": {"magnetic_order": "antiferromagnetic", "kind_of_order_is_decided_in_this_method": true, "net_moment_μB_per_formula_unit": 0.0, "site_moments_μB": {"Ir": [1.01, -1.01], "O": [0.19, -0.19, 0.16, -0.16]}, "with_spin_orbit": {"sizes_of_spin_moments_μB": {"Ir": 0.93, "O": 0.16}}, "without_it_on_the_same_k_points": {"sizes_of_spin_moments_μB": {"Ir": 1.01, "O": 0.17}}, "list_of_orders": [{"order": "the ground state's order (spins opposed in 2/3 of the Ir–Ir pairs at 5.00 Å and 2/3 at 5.86 Å)", "energy_meV_per_magnetic_atom": -82}, {"order": "spins opposed in 2/3 of the Ir–Ir pairs at 5.00 Å and half at 5.86 Å", "energy_meV_per_magnetic_atom": -82}, {"order": "spins opposed in 2/3 of the Ir–Ir pairs at 5.00 Å and 1/3 at 5.86 Å", "energy_meV_per_magnetic_atom": -82}, {"order": "spins opposed in none of the Ir–Ir pairs at 5.00 Å and all at 5.86 Å", "energy_meV_per_magnetic_atom": -1.2}, {"order": "parallel spins", "energy_meV_per_magnetic_atom": 0}]}, "structure": {"cell": {"a": 5, "c": 10.188}, "sites": [["Na", "2b", 0, 0, 0], ["Ir", "2c", "1/3", "2/3", 0.25], ["As", "2d", "2/3", "1/3", 0.25], ["O", "12i", 0.0126, 0.377, 0.6492]], "relaxed_in": "r²SCAN", "starting_structure": "a calculated one from the Alexandria database"}, "ground_state": {"method": "r²SCAN", "program": "dft", "energy_above_hull_meV_per_atom": 56}, "notes_on_the_results": {"notes": ["By their coarse meshes of k-points, the list's energies can be several meV off.", "Spins are opposed in 2/3 of the Ir–Ir pairs at 5.00 Å and in 2/3 at 5.86 Å. The spins form alternating (110) layers, 2.5 Å apart.", "This is the lowest state found from seven collinear starts. The list's distances and energies, per Ir, are from rougher runs with fewer k-points, on the structure relaxed from parallel spins. With the two compared states relaxed and with the full k-points, this state lies 85 meV per Ir below parallel spins. The list leaves out further states, from −0.7 up. In the list, the states at −1.2 and 0 are metals.", "By our own fit to the orders' energies, the Ir–Ir pairs at 5.00 Å favour opposed spins, yet this order has 1/3 of them parallel. So a non-collinear order, which this search leaves out, is likely to be lower.", "Without a U, the gap in r²SCAN of a compound with moments on an open d shell can be several times too narrow."]}}